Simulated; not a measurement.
{"formula": "BeAlSiO4(OH)", "space_group": "P2_1/c", "property": "relaxed structure and formation energy", "method": {"name": "r²SCAN", "program": "dft", "known_error": "On oxides and halides in our tests, it missed measured formation enthalpies by 0.07 eV per atom and volumes by 1% on average. Its competing phases and elements may have used any of our builds. Put on one zero, their energies agreed within 0.13 meV per atom in nine of ten, but about one magnetic run in fifty ended in another state."}, "notes": ["The hull is built from a list of measured and predicted phases of these elements, in the same method. Most of those were relaxed by a learned potential and then loosely by DFT, which in a few left the potential's cell as it was.", "A label such as O1 counts that element's sites, in the structure's order.", "Our list of phases has no other structure of this formula, so none was compared.", "The gap in r²SCAN is typically 20 to 30% too narrow, by our tests."], "values": {"formation_energy_eV_per_atom": -2.789, "energy_above_hull_meV_per_atom": 0, "cohesive_energy_eV_per_atom": 5.97, "band_gap_eV": 6.35, "gap_is_direct": false, "least_direct_gap_eV": 6.49, "density_g_per_cm3": 3.09, "volume_Å3_per_atom": 8.67, "magnetic_order": "none", "dimensions_of_bonding": 3, "is_polar": false, "nearest_neighbours_Å": {"H–O": 0.97, "Be–O": 1.61, "Si–O": 1.63, "Al–O": 1.85}, "neighbours": {"Be": "4 O at 1.61 to 1.67 Å [BeO₄ tetrahedron, angles 105 to 114°]", "Al": "6 O at 1.85 to 1.98 Å [AlO₆ octahedron, angles 80 to 99°]", "H": "1 O at 0.97 Å, facing 1 O at 2.16 Å (O–H···O 136°)", "Si": "4 O (2 at 1.63 and 2 at 1.64 Å) [SiO₄ tetrahedron]", "O1": "1 Si at 1.64 Å and 2 Be at 1.66 and 1.67 Å", "O2": "1 Be at 1.63 Å, 1 Si at 1.64 Å and 1 Al at 1.91 Å", "O3 and O4": "1 Si at 1.63 Å and 2 Al at 1.85 to 1.98 Å", "O5": "1 H at 0.97 Å, 1 Be at 1.61 Å and 1 Al at 1.87 Å"}, "shortest_distances_of_other_pairs_Å": {"Be–Si": 2.76, "Be–Be": 2.8, "Al–Al": 2.84, "Be–Al": 3.07, "Al–Si": 3.13, "Si–Si": 3.32}, "lowest_mixture_of_other_formulas": [{"formula": "Be3Al2Si6O18", "space_group": "P6/mcc", "share_of_atoms": 0.358, "formation_energy_eV_per_atom": -3.075, "structure_is_from": "the Materials Project"}, {"formula": "AlO(OH)", "space_group": "Pnma", "share_of_atoms": 0.346, "formation_energy_eV_per_atom": -2.498, "structure_is_from": "the Materials Project"}, {"formula": "Be4Si2O7(OH)2", "space_group": "Cmc2_1", "share_of_atoms": 0.21, "formation_energy_eV_per_atom": -2.672, "structure_is_from": "the Materials Project"}, {"formula": "Be2SiO4", "space_group": "R-3", "share_of_atoms": 0.086, "formation_energy_eV_per_atom": -3.012, "structure_is_from": "the Materials Project"}], "energy_above_that_mixture_meV_per_atom": -3}, "measured": ["Measured at an unlisted temperature: a = 4.634 Å, b = 14.322 Å, c = 4.780 Å and β = 100.31° (Hazen et al., American Mineralogist 71, 977, 1986; COD 9001014). The relaxed volume is the same. In the measured cell, the relaxed fractional coordinates put every atom but H within 0.01 Å of its measured place, and every H within 0.23 Å. A measured place of H is often rough, above all where it was found with X-rays, which hardly see H and put it too near the atom that it is bonded to.", "The measured heat capacity is 14.09 J/(K·mol of atoms), at 298 K (assessed by Robie and Hemingway, U.S. Geological Survey Bulletin 2131, 1995).", "The measured standard entropy is 9.9 J/(K·mol of atoms), at 298.15 K, by quasi-adiabatic cryogenic calorimetry (Hemingway et al., American Mineralogist, 1986).", "The measured static permittivity is 6.64, a mean over directions, by parallel-plate capacitance, on a single crystal (Shannon et al., American Mineralogist, 1992).", "The measured refractive index is 1.656, for light polarised along b (assessed by Fleischer et al., U.S. Geological Survey Bulletin 1627, 1984). In this crystal's measurements, a, b and c should be those of about 4.63, 14.32 and 4.78 Å. They haven't been renamed to suit the calculated cell, which may name its axes otherwise, as may the papers.", "Measured: density 3.1 g/cm³ (euclase, specific gravity).", "Measured: density 3.1 g/cm³ (euclase, 298 K).", "Measured: density 3 g/cm³ (euclase).", "Measured: formation enthalpy -2533 kJ/mol (euclase, 298 K).", "Measured: formation enthalpy -2533 kJ/mol, or -2.9169 eV/atom (euclase, 298 K).", "Measured: volume 8.67 Å³/atom (diffraction)."], "structure": {"cell": {"a": 4.632, "b": 14.328, "c": 4.778, "beta": 100.26}, "sites": [["Be", "4e", 0.043, 0.1989, 0.3262], ["Al", "4e", 0.4574, 0.555, 0.2486], ["H", "4e", 0.512, 0.2043, 0.4783], ["Si", "4e", 0.0362, 0.6004, 0.6771], ["O", "4e", 0.0261, 0.7002, 0.8434], ["O", "4e", 0.1517, 0.6229, 0.3789], ["O", "4e", 0.2631, 0.5324, 0.8815], ["O", "4e", 0.2891, 0.0532, 0.8991], ["O", "4e", 0.3789, 0.168, 0.3418]], "relaxed_in": "r²SCAN", "before_relaxation": {"source": "a measured one from the Crystallography Open Database", "space_group": "P2_1/c", "cell": {"a": 4.634, "b": 14.322, "c": 4.78, "beta": 100.31}, "sites": [["Be", "4e", 0.0429, 0.1994, 0.3259], ["Al", "4e", 0.4571, 0.5553, 0.2488], ["H", "4e", 0.489, 0.198, 0.437], ["Si", "4e", 0.0364, 0.6003, 0.6775], ["O", "4e", 0.0248, 0.6998, 0.8431], ["O", "4e", 0.1521, 0.623, 0.38], ["O", "4e", 0.263, 0.5324, 0.8818], ["O", "4e", 0.2887, 0.0531, 0.8994], ["O", "4e", 0.3794, 0.168, 0.3404]]}}, "notes_on_the_results": {"notes": ["DFT reaches this structure both by itself and after a learned potential has taken the relaxation's first steps. No distortion of lower symmetry was looked for, except any that an order of spins or orbitals brings, so the crystal may be unstable against one.", "Through its 4 O, Be shares corners with 2 Be (Be–O–Be 115°), 2 Al and 3 Si. Through its 6 O, Al shares edges with 2 Al, and corners with 2 Be and 5 Si. Through its 4 O, Si shares corners with 3 Be and 5 Al.", "The formation energy is relative to hcp Be, fcc Al, H₂ molecules, diamond Si and O₂ molecules.", "The relaxed crystal is itself among the listed phases, one from the Materials Project, and the Materials Project or the COD lists a sample in its space group.", "No moments survive from a start with parallel spins.", "The band gap is indirect, from the zone-boundary point k = (0, 0, 0.5) to Γ. The least direct gap lies at Γ. Here k is in the reciprocal axes of the conventional cell."]}, "run_times": {"relaxation_and_ground_state": ["The learned potential PET-MAD, first guess at the structure, which DFT may not use (36 atoms): 20 s on 4 vCPUs (AMD EPYC).", "r²SCAN single point, 3 runs (36 atoms): from 7 s (120 k-points) to 10 s (30 k-points, spin-polarised) on 16 vCPUs, summing to 26 s.", "r²SCAN relaxation, 2 runs (36 atoms): 6 s (30 k-points, 5 steps) and 6 s (24 k-points, 7 steps) on 16 vCPUs (AMD EPYC).", "r²SCAN single point with band energies, 2 runs (36 atoms, 30 k-points): 8 s (bands at 20 k-points) and 23 s (bands at 82 k-points) on 16 vCPUs.", "Together these used 20 vCPU-minutes."]}}